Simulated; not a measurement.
{"formula": "PrMnB4", "space_group": "Pbam", "property": "relaxed structure and formation energy", "method": {"name": "r²SCAN", "program": "our DFT code", "known_error": "On magnetic metals in our tests, it missed measured formation enthalpies by 0.08 eV per atom and volumes by 2% on average. Its competing phases and elements may have used one too. Put on one zero, their energies agreed within 0.13 meV per atom in nine of ten, but about one magnetic run in fifty ended in another state."}, "notes": ["A learned potential took the relaxation's first steps, and DFT finished it. No distortion of lower symmetry was looked for, except any that an order of spins or orbitals brings, so the crystal may be unstable against one.", "The hull is built from a list of measured and predicted phases of these elements, in the same method. Most of those were relaxed by a learned potential and then loosely by DFT, which in a few left the potential's cell as it was.", "The states at the Fermi level are averaged over about 0.1 eV.", "A label such as B1 counts that element's sites, in the structure's order.", "A real form can lie above another if it is made at high pressure or temperature. DFT can also misrank two forms, as r²SCAN puts rutile above anatase, and hcp Co above bcc.", "Pr is calculated as trivalent, with its 4f electrons held in the core, so their moment and levels are left out. Its PAW file is pslibrary's, regenerated with an added f projector that was set by agreement with VASP.", "Holding 4f in the core leaves false steps in formation energy from one lanthanide to the next. The energy above the hull mostly cancels these steps. A frozen 4f shell overstates the lanthanides' contraction. In our r²SCAN tests against measured cells, insulators' volumes were typically 2% too large with Pr or Nd and 1 to 2% too small with Dy to Tm, against 0.5% too large with Y, La or Lu.", "r²SCAN can give a metal moments that are too large, or that the real one lacks, and can choose the wrong order."], "structure": {"cell": {"a": 6.089, "b": 11.819, "c": 3.568}, "sites": [["Pr", "4g", 0.1249, 0.1515, 0], ["Mn", "4g", 0.1311, 0.4149, 0], ["B", "4h", 0.0216, 0.6872, 0.5], ["B", "4h", 0.1106, 0.5453, 0.5], ["B", "4h", 0.1422, 0.9668, 0.5], ["B", "4h", 0.2211, 0.8175, 0.5]], "relaxed_in": "r²SCAN", "before_relaxation": {"source": "a calculated one from the Materials Project", "space_group": "Pbam", "cell": {"a": 6.029, "b": 11.675, "c": 3.54}, "sites": [["Pr", "4g", 0.1235, 0.1515, 0], ["Mn", "4g", 0.1213, 0.4194, 0], ["B", "4h", 0.0214, 0.6866, 0.5], ["B", "4h", 0.1104, 0.5448, 0.5], ["B", "4h", 0.1443, 0.9666, 0.5], ["B", "4h", 0.2244, 0.8198, 0.5]]}}, "values": {"formation_energy_eV_per_atom": -0.475, "energy_above_hull_meV_per_atom": 60, "band_gap_eV": 0.0, "states_at_fermi_level_per_eV_per_atom": 0.25, "unenhanced_sommerfeld_coefficient_mJ_per_K2_per_mol_of_atoms": 0.6, "density_g_per_cm3": 6.19, "volume_Å3_per_atom": 10.7, "magnetic_order_without_4f_moments": "antiferromagnetic", "kind_of_order_is_decided_in_this_method": true, "net_moment_without_4f_moments_μB_per_formula_unit": 0.0, "dimensions_of_bonding": 3, "is_polar": false, "nearest_neighbours_Å": {"B–B": 1.72, "Mn–B": 2.31, "Pr–B": 2.71}, "neighbours": {"Pr": "14 B at 2.71 to 2.83 Å, 4 Mn (2 at 3.11, 1 at 3.17 and 1 at 3.18 Å) and 5 Pr (2 at 3.57, 2 at 3.83 and 1 at 3.89 Å)", "Mn": "10 B at 2.31 to 2.36 Å, 1 Mn at 2.57 Å and 4 Pr (2 at 3.11, 1 at 3.17 and 1 at 3.18 Å)", "B1": "3 B (1 at 1.76, 1 at 1.83 and 1 at 1.96 Å), 2 Mn at 2.35 Å and 4 Pr (2 at 2.76 and 2 at 2.83 Å)", "B2": "3 B (1 at 1.72, 1 at 1.76 and 1 at 1.77 Å), 4 Mn at 2.36 Å and 2 Pr at 2.71 Å", "B3": "3 B (1 at 1.77, 1 at 1.83 and 1 at 1.90 Å), 2 Mn at 2.34 Å and 4 Pr (2 at 2.79 and 2 at 2.82 Å)", "B4": "3 B (2 at 1.83 and 1 at 1.96 Å), 2 Mn at 2.31 Å and 4 Pr (2 at 2.78 and 2 at 2.81 Å)"}, "lowest_mixture_of_other_formulas": [{"formula": "Pr2B5", "space_group": "C2/c", "share_of_atoms": 0.389, "formation_energy_eV_per_atom": -0.545, "structure_is_from": "the Materials Project"}, {"formula": "MnB", "space_group": "Pnma", "share_of_atoms": 0.333, "formation_energy_eV_per_atom": -0.468, "structure_is_from": "the Materials Project"}, {"formula": "PrB4", "space_group": "P4/mbm", "share_of_atoms": 0.278, "formation_energy_eV_per_atom": -0.604, "structure_is_from": "the Materials Project"}], "energy_above_that_mixture_meV_per_atom": 60}, "notes_on_the_results": {"notes": ["The formation energy is relative to double hcp Pr, antiferromagnetic δ-Mn (lower in r²SCAN than its usual form) and α-rhombohedral B.", "Another structure of this formula, one built by analogy with a form of PrNiB₄, in space group I4/mmm, lies 22 meV per atom below the crystal. That structure has a formation energy of −0.497 eV per atom and 11.2 Å³ per atom, and is listed with 24 atoms in its primitive cell. On its own mesh of k-points, that structure's gap is zero in r²SCAN.", "The relaxed crystal is itself among the listed phases, one from the Materials Project, and the Materials Project or the COD lists a sample in its space group."]}, "run_times": {"relaxation_and_ground_state": ["The learned potential PET-OMat, first guess at the structure, which DFT may not use (24 atoms): 18 s on 4 vCPUs (AMD EPYC).", "Our DFT code, r²SCAN single point (24 atoms, 48 k-points, spin-polarised): 22 s on 4 vCPUs (AMD EPYC).", "Our DFT code, r²SCAN single point, 25 runs: from 8 s (24 atoms, 180 k-points, light settings) to 54 s (48 atoms, 192 k-points, spin-polarised) on 16 vCPUs (AMD EPYC), summing to 11 min.", "Our DFT code, r²SCAN relaxation, 3 runs (spin-polarised): from 34 s (24 atoms, 162 k-points, 7 steps) to 82 s (48 atoms, 99 k-points, 5 steps) on 16 vCPUs (AMD EPYC), summing to 2.8 min.", "Our DFT code, r²SCAN single point with band energies (48 atoms, 192 k-points, bands at 148 k-points, spin-polarised): 2.2 min on 16 vCPUs (AMD EPYC).", "Together these used 4.3 vCPU-hours."]}}